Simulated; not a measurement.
{"series": "XPS shifts: perfect cells of amorphous In–Ga oxide (In:Ga = 3:1)", "what_changes": "the cell, or the atom", "about": "These values are gathered from the members' own records, and the series may have further members that aren't given here. A pair of members is compared in the methods that have both. The methods disagree on it if two put it in opposite orders, each by more than any stated margin, and it's otherwise too close to tell if one is within that margin. Signs are counted likewise. A percentage is null where the mean size is within the margin. Agreement between methods doesn't show that they're right.", "quantities": [{"quantity": "the binding energy of O 1s less In 3d's, less the same in crystalline In₂O₃, in eV", "methods_and_checks": ["Plane-wave PAW DFT in VASP 6.6.1, with the potentials In_d, Ga_d_GW, Zn, O and H, at 450 eV, in a periodic amorphous cell of about 72 metal atoms, made self-consistent at the one k-point (¼, ¼, ¼). Each run begins with a rough one in PBEsol, which in a charged cell gives a BRMIX warning, as it starts from neutral atoms. Every run is a single point at a structure that r²SCAN relaxed in our DFT code, in a cell that a learned potential had quenched. r²SCAN and LAK are meta-GGAs, and HSE06 is a screened hybrid. A shift is a core electron's binding energy, as XPS sees it, less its element's mean in the perfect cell. An initial-state shift has no hole, and is that of the depth of r²SCAN's 1s level, for the metals too. A shift with the hole comes from the cost in total energy of taking an electron from one atom's O 1s, In 3d, Ga 2p or Zn 2p shell and out of the cell, while the valence electrons relax, without spin, and the atoms and the other core electrons are held. That cost less the 1s level's depth is set against its mean over eight O, or two atoms of that metal, drawn at random from the perfect cell, and the difference is added to the initial-state shift. So a cell's drawn atoms of one element have the same mean shift in every method, and the methods' agreement on the metals is partly by construction. The crystals were relaxed in r²SCAN in VASP, and then run likewise. In, Ga and Zn count as bonded to O within 2.65, 2.35 and 2.5 Å, and to H within 2.45, 2.2 and 2.25, and H to O within 1.3. An initial-state shift can have the wrong sign beside a defect: in our first 450 or so defects, r²SCAN's hole added 0.4 to 1.0 eV at a hydroxyl, and took 0.3 to 1.0 eV from a metal with trapped electrons, 0.2 ± 0.1 from a hydride's metal and 0.1 ± 0.2 from an O beside a vacancy. Beside a charged defect that was alone, with no free carriers, the shifts would be roughly 0.2 eV higher for each positive charge and lower for each negative one, which can be 100% of them, and that isn't added. The few drawn atoms leave the zero of the shifts with a hole unsure by about 0.04 eV, or 8% of a shift of 0.5 eV. In five defects' cells, a cutoff of 600 eV or four k-points moved r²SCAN's shifts by at most 0.01 eV, or 2% of their mean size. Between gases, such shifts were within about 5% of those of PySCF with all electrons, though each metal had only two or three gases. No larger cell was tried, and no second code has repeated a film. Against hydroxyls' measured O 1s shifts in eight crystalline hydroxides and oxyhydroxides, r²SCAN's were 14% (0.16 eV) off on average, mostly too small, which passes our bar of 25%. LAK's and HSE06's were 12% off. In amorphous InGaZnO₄, ZnGa₂O₄ and ZnAl₂O₄, seven separations of O 1s from a metal's line, less the same in that metal's own oxide, were 92% (0.23 eV) off in r²SCAN, which misses that bar, though the sources themselves scatter by 0.1 to 0.3 eV. The shifts of metal–metal bonds in GaSe and InSe had the right sign and were 33% too small, but are too few for a test. No shift at a vacancy or a hydride was checked."], "members": [{"member": "cell 1", "r²SCAN": 0.0, "LAK": 0.0, "HSE06": -0.01}, {"member": "cell 2", "r²SCAN": -0.01, "LAK": 0.01, "HSE06": -0.02}, {"member": "cell 3", "r²SCAN": -0.09, "LAK": -0.09, "HSE06": -0.09}, {"member": "cell 4", "r²SCAN": -0.02, "LAK": -0.01, "HSE06": -0.04}, {"member": "cell 5", "r²SCAN": -0.01, "LAK": -0.01, "HSE06": -0.02}, {"member": "cell 6", "r²SCAN": -0.05, "LAK": -0.03, "HSE06": -0.06}, {"member": "cell 7", "r²SCAN": -0.03, "LAK": 0.0, "HSE06": -0.05}, {"member": "cell 8", "r²SCAN": -0.04, "LAK": -0.04, "HSE06": -0.05}], "agreement": {"margin": 0.05, "all methods": {"on_each_member's_sign": {"agree": 1, "disagree": 0, "too_close_to_tell": 7}, "on_each_pair's_order": {"agree": 3, "disagree": 0, "too_close_to_tell": 25}}, "LAK against r²SCAN": {"on_each_member's_sign": {"agree": 1, "disagree": 0, "too_close_to_tell": 7}, "on_each_pair's_order": {"agree": 5, "disagree": 0, "too_close_to_tell": 23}, "mean_difference": 0.01, "mean_absolute_difference_as_percent_of_the_mean_size": null, "mean_absolute_difference_in_changes_between_members_as_percent_of_their_mean_size": null}, "HSE06 against r²SCAN": {"on_each_member's_sign": {"agree": 1, "disagree": 0, "too_close_to_tell": 7}, "on_each_pair's_order": {"agree": 3, "disagree": 0, "too_close_to_tell": 25}, "mean_difference": -0.0112, "mean_absolute_difference_as_percent_of_the_mean_size": null, "mean_absolute_difference_in_changes_between_members_as_percent_of_their_mean_size": null}}}, {"quantity": "the binding energy of O 1s less Ga 2p's, less the same in crystalline β-Ga₂O₃, in eV", "methods_and_checks": ["Plane-wave PAW DFT in VASP 6.6.1, with the potentials In_d, Ga_d_GW, Zn, O and H, at 450 eV, in a periodic amorphous cell of about 72 metal atoms, made self-consistent at the one k-point (¼, ¼, ¼). Each run begins with a rough one in PBEsol, which in a charged cell gives a BRMIX warning, as it starts from neutral atoms. Every run is a single point at a structure that r²SCAN relaxed in our DFT code, in a cell that a learned potential had quenched. r²SCAN and LAK are meta-GGAs, and HSE06 is a screened hybrid. A shift is a core electron's binding energy, as XPS sees it, less its element's mean in the perfect cell. An initial-state shift has no hole, and is that of the depth of r²SCAN's 1s level, for the metals too. A shift with the hole comes from the cost in total energy of taking an electron from one atom's O 1s, In 3d, Ga 2p or Zn 2p shell and out of the cell, while the valence electrons relax, without spin, and the atoms and the other core electrons are held. That cost less the 1s level's depth is set against its mean over eight O, or two atoms of that metal, drawn at random from the perfect cell, and the difference is added to the initial-state shift. So a cell's drawn atoms of one element have the same mean shift in every method, and the methods' agreement on the metals is partly by construction. The crystals were relaxed in r²SCAN in VASP, and then run likewise. In, Ga and Zn count as bonded to O within 2.65, 2.35 and 2.5 Å, and to H within 2.45, 2.2 and 2.25, and H to O within 1.3. An initial-state shift can have the wrong sign beside a defect: in our first 450 or so defects, r²SCAN's hole added 0.4 to 1.0 eV at a hydroxyl, and took 0.3 to 1.0 eV from a metal with trapped electrons, 0.2 ± 0.1 from a hydride's metal and 0.1 ± 0.2 from an O beside a vacancy. Beside a charged defect that was alone, with no free carriers, the shifts would be roughly 0.2 eV higher for each positive charge and lower for each negative one, which can be 100% of them, and that isn't added. The few drawn atoms leave the zero of the shifts with a hole unsure by about 0.04 eV, or 8% of a shift of 0.5 eV. In five defects' cells, a cutoff of 600 eV or four k-points moved r²SCAN's shifts by at most 0.01 eV, or 2% of their mean size. Between gases, such shifts were within about 5% of those of PySCF with all electrons, though each metal had only two or three gases. No larger cell was tried, and no second code has repeated a film. Against hydroxyls' measured O 1s shifts in eight crystalline hydroxides and oxyhydroxides, r²SCAN's were 14% (0.16 eV) off on average, mostly too small, which passes our bar of 25%. LAK's and HSE06's were 12% off. In amorphous InGaZnO₄, ZnGa₂O₄ and ZnAl₂O₄, seven separations of O 1s from a metal's line, less the same in that metal's own oxide, were 92% (0.23 eV) off in r²SCAN, which misses that bar, though the sources themselves scatter by 0.1 to 0.3 eV. The shifts of metal–metal bonds in GaSe and InSe had the right sign and were 33% too small, but are too few for a test. No shift at a vacancy or a hydride was checked."], "members": [{"member": "cell 1", "r²SCAN": -0.46, "LAK": -0.46, "HSE06": -0.43}, {"member": "cell 2", "r²SCAN": -0.47, "LAK": -0.4, "HSE06": -0.46}, {"member": "cell 3", "r²SCAN": -0.37, "LAK": -0.33, "HSE06": -0.36}, {"member": "cell 4", "r²SCAN": -0.34, "LAK": -0.3, "HSE06": -0.33}, {"member": "cell 5", "r²SCAN": -0.41, "LAK": -0.4, "HSE06": -0.39}, {"member": "cell 6", "r²SCAN": -0.51, "LAK": -0.46, "HSE06": -0.5}, {"member": "cell 7", "r²SCAN": -0.39, "LAK": -0.37, "HSE06": -0.38}, {"member": "cell 8", "r²SCAN": -0.48, "LAK": -0.47, "HSE06": -0.47}], "agreement": {"margin": 0.05, "all methods": {"on_each_member's_sign": {"agree": 8, "disagree": 0}, "on_each_pair's_order": {"agree": 13, "disagree": 0, "too_close_to_tell": 15}}, "LAK against r²SCAN": {"on_each_member's_sign": {"agree": 8, "disagree": 0}, "on_each_pair's_order": {"agree": 14, "disagree": 0, "too_close_to_tell": 14}, "mean_difference": 0.03, "mean_absolute_difference_as_percent_of_the_mean_size": 7.0, "mean_absolute_difference_in_changes_between_members_as_percent_of_their_mean_size": 39.4}, "HSE06 against r²SCAN": {"on_each_member's_sign": {"agree": 8, "disagree": 0}, "on_each_pair's_order": {"agree": 15, "disagree": 0, "too_close_to_tell": 13}, "mean_difference": 0.0137, "mean_absolute_difference_as_percent_of_the_mean_size": 3.2, "mean_absolute_difference_in_changes_between_members_as_percent_of_their_mean_size": 9.4}}}, {"quantity": "the Ga 2p shift of an atom drawn at random, with the hole, in eV", "methods_and_checks": ["Plane-wave PAW DFT in VASP 6.6.1, with the potentials In_d, Ga_d_GW, Zn, O and H, at 450 eV, in a periodic amorphous cell of about 72 metal atoms, made self-consistent at the one k-point (¼, ¼, ¼). Each run begins with a rough one in PBEsol, which in a charged cell gives a BRMIX warning, as it starts from neutral atoms. Every run is a single point at a structure that r²SCAN relaxed in our DFT code, in a cell that a learned potential had quenched. r²SCAN and LAK are meta-GGAs, and HSE06 is a screened hybrid. A shift is a core electron's binding energy, as XPS sees it, less its element's mean in the perfect cell. An initial-state shift has no hole, and is that of the depth of r²SCAN's 1s level, for the metals too. A shift with the hole comes from the cost in total energy of taking an electron from one atom's O 1s, In 3d, Ga 2p or Zn 2p shell and out of the cell, while the valence electrons relax, without spin, and the atoms and the other core electrons are held. That cost less the 1s level's depth is set against its mean over eight O, or two atoms of that metal, drawn at random from the perfect cell, and the difference is added to the initial-state shift. So a cell's drawn atoms of one element have the same mean shift in every method, and the methods' agreement on the metals is partly by construction. The crystals were relaxed in r²SCAN in VASP, and then run likewise. In, Ga and Zn count as bonded to O within 2.65, 2.35 and 2.5 Å, and to H within 2.45, 2.2 and 2.25, and H to O within 1.3. An initial-state shift can have the wrong sign beside a defect: in our first 450 or so defects, r²SCAN's hole added 0.4 to 1.0 eV at a hydroxyl, and took 0.3 to 1.0 eV from a metal with trapped electrons, 0.2 ± 0.1 from a hydride's metal and 0.1 ± 0.2 from an O beside a vacancy. Beside a charged defect that was alone, with no free carriers, the shifts would be roughly 0.2 eV higher for each positive charge and lower for each negative one, which can be 100% of them, and that isn't added. The few drawn atoms leave the zero of the shifts with a hole unsure by about 0.04 eV, or 8% of a shift of 0.5 eV. In five defects' cells, a cutoff of 600 eV or four k-points moved r²SCAN's shifts by at most 0.01 eV, or 2% of their mean size. Between gases, such shifts were within about 5% of those of PySCF with all electrons, though each metal had only two or three gases. No larger cell was tried, and no second code has repeated a film. Against hydroxyls' measured O 1s shifts in eight crystalline hydroxides and oxyhydroxides, r²SCAN's were 14% (0.16 eV) off on average, mostly too small, which passes our bar of 25%. LAK's and HSE06's were 12% off. In amorphous InGaZnO₄, ZnGa₂O₄ and ZnAl₂O₄, seven separations of O 1s from a metal's line, less the same in that metal's own oxide, were 92% (0.23 eV) off in r²SCAN, which misses that bar, though the sources themselves scatter by 0.1 to 0.3 eV. The shifts of metal–metal bonds in GaSe and InSe had the right sign and were 33% too small, but are too few for a test. No shift at a vacancy or a hydride was checked."], "members": [{"member": "cell 1, Ga 58 (5 O)", "r²SCAN": -0.19, "LAK": -0.19, "HSE06": -0.19}, {"member": "cell 1, Ga 63 (5 O)", "r²SCAN": -0.33, "LAK": -0.33, "HSE06": -0.33}, {"member": "cell 2, Ga 56 (4 O)", "r²SCAN": -0.36, "LAK": -0.37, "HSE06": -0.37}, {"member": "cell 2, Ga 68 (4 O)", "r²SCAN": -0.19, "LAK": -0.19, "HSE06": -0.19}, {"member": "cell 3, Ga 55 (4 O)", "r²SCAN": 0.3, "LAK": 0.29, "HSE06": 0.31}, {"member": "cell 3, Ga 60 (4 O)", "r²SCAN": 0.06, "LAK": 0.07, "HSE06": 0.05}, {"member": "cell 4, Ga 67 (5 O)", "r²SCAN": 0.04, "LAK": 0.05, "HSE06": 0.04}, {"member": "cell 4, Ga 71 (4 O)", "r²SCAN": 0.05, "LAK": 0.04, "HSE06": 0.05}, {"member": "cell 5, Ga 64 (5 O)", "r²SCAN": -0.35, "LAK": -0.36, "HSE06": -0.36}, {"member": "cell 5, Ga 65 (5 O)", "r²SCAN": 0.2, "LAK": 0.21, "HSE06": 0.22}, {"member": "cell 6, Ga 55 (4 O)", "r²SCAN": 0.0, "LAK": -0.01, "HSE06": 0.01}, {"member": "cell 6, Ga 69 (4 O)", "r²SCAN": -0.1, "LAK": -0.09, "HSE06": -0.11}, {"member": "cell 7, Ga 62 (5 O)", "r²SCAN": 0.21, "LAK": 0.24, "HSE06": 0.23}, {"member": "cell 7, Ga 64 (4 O)", "r²SCAN": -0.36, "LAK": -0.39, "HSE06": -0.38}, {"member": "cell 8, Ga 59 (6 O)", "r²SCAN": -0.15, "LAK": -0.13, "HSE06": -0.17}, {"member": "cell 8, Ga 68 (4 O)", "r²SCAN": 0.2, "LAK": 0.17, "HSE06": 0.21}], "agreement": {"margin": 0.05, "all methods": {"on_each_member's_sign": {"agree": 12, "disagree": 0, "too_close_to_tell": 4}, "on_each_pair's_order": {"agree": 100, "disagree": 0, "too_close_to_tell": 20}}, "LAK against r²SCAN": {"on_each_member's_sign": {"agree": 13, "disagree": 0, "too_close_to_tell": 3}, "on_each_pair's_order": {"agree": 101, "disagree": 0, "too_close_to_tell": 19}, "mean_difference": -0.00125, "mean_absolute_difference_as_percent_of_the_mean_size": 6.5, "mean_absolute_difference_in_changes_between_members_as_percent_of_their_mean_size": 7.0}, "HSE06 against r²SCAN": {"on_each_member's_sign": {"agree": 12, "disagree": 0, "too_close_to_tell": 4}, "on_each_pair's_order": {"agree": 101, "disagree": 0, "too_close_to_tell": 19}, "mean_difference": -0.000625, "mean_absolute_difference_as_percent_of_the_mean_size": 4.9, "mean_absolute_difference_in_changes_between_members_as_percent_of_their_mean_size": 5.4}}}, {"quantity": "the In 3d shift of an atom drawn at random, with the hole, in eV", "methods_and_checks": ["Plane-wave PAW DFT in VASP 6.6.1, with the potentials In_d, Ga_d_GW, Zn, O and H, at 450 eV, in a periodic amorphous cell of about 72 metal atoms, made self-consistent at the one k-point (¼, ¼, ¼). Each run begins with a rough one in PBEsol, which in a charged cell gives a BRMIX warning, as it starts from neutral atoms. Every run is a single point at a structure that r²SCAN relaxed in our DFT code, in a cell that a learned potential had quenched. r²SCAN and LAK are meta-GGAs, and HSE06 is a screened hybrid. A shift is a core electron's binding energy, as XPS sees it, less its element's mean in the perfect cell. An initial-state shift has no hole, and is that of the depth of r²SCAN's 1s level, for the metals too. A shift with the hole comes from the cost in total energy of taking an electron from one atom's O 1s, In 3d, Ga 2p or Zn 2p shell and out of the cell, while the valence electrons relax, without spin, and the atoms and the other core electrons are held. That cost less the 1s level's depth is set against its mean over eight O, or two atoms of that metal, drawn at random from the perfect cell, and the difference is added to the initial-state shift. So a cell's drawn atoms of one element have the same mean shift in every method, and the methods' agreement on the metals is partly by construction. The crystals were relaxed in r²SCAN in VASP, and then run likewise. In, Ga and Zn count as bonded to O within 2.65, 2.35 and 2.5 Å, and to H within 2.45, 2.2 and 2.25, and H to O within 1.3. An initial-state shift can have the wrong sign beside a defect: in our first 450 or so defects, r²SCAN's hole added 0.4 to 1.0 eV at a hydroxyl, and took 0.3 to 1.0 eV from a metal with trapped electrons, 0.2 ± 0.1 from a hydride's metal and 0.1 ± 0.2 from an O beside a vacancy. Beside a charged defect that was alone, with no free carriers, the shifts would be roughly 0.2 eV higher for each positive charge and lower for each negative one, which can be 100% of them, and that isn't added. The few drawn atoms leave the zero of the shifts with a hole unsure by about 0.04 eV, or 8% of a shift of 0.5 eV. In five defects' cells, a cutoff of 600 eV or four k-points moved r²SCAN's shifts by at most 0.01 eV, or 2% of their mean size. Between gases, such shifts were within about 5% of those of PySCF with all electrons, though each metal had only two or three gases. No larger cell was tried, and no second code has repeated a film. Against hydroxyls' measured O 1s shifts in eight crystalline hydroxides and oxyhydroxides, r²SCAN's were 14% (0.16 eV) off on average, mostly too small, which passes our bar of 25%. LAK's and HSE06's were 12% off. In amorphous InGaZnO₄, ZnGa₂O₄ and ZnAl₂O₄, seven separations of O 1s from a metal's line, less the same in that metal's own oxide, were 92% (0.23 eV) off in r²SCAN, which misses that bar, though the sources themselves scatter by 0.1 to 0.3 eV. The shifts of metal–metal bonds in GaSe and InSe had the right sign and were 33% too small, but are too few for a test. No shift at a vacancy or a hydride was checked."], "members": [{"member": "cell 1, In 12 (5 O)", "r²SCAN": 0.16, "LAK": 0.15, "HSE06": 0.16}, {"member": "cell 1, In 26 (6 O)", "r²SCAN": 0.22, "LAK": 0.22, "HSE06": 0.22}, {"member": "cell 2, In 42 (5 O)", "r²SCAN": -0.16, "LAK": -0.17, "HSE06": -0.16}, {"member": "cell 2, In 45 (5 O)", "r²SCAN": -0.13, "LAK": -0.12, "HSE06": -0.12}, {"member": "cell 3, In 0 (5 O)", "r²SCAN": 0.35, "LAK": 0.36, "HSE06": 0.37}, {"member": "cell 3, In 42 (6 O)", "r²SCAN": -0.32, "LAK": -0.33, "HSE06": -0.33}, {"member": "cell 4, In 22 (6 O)", "r²SCAN": -0.18, "LAK": -0.17, "HSE06": -0.19}, {"member": "cell 4, In 40 (5 O)", "r²SCAN": 0.14, "LAK": 0.14, "HSE06": 0.16}, {"member": "cell 5, In 13 (6 O)", "r²SCAN": 0.06, "LAK": 0.07, "HSE06": 0.04}, {"member": "cell 5, In 46 (5 O)", "r²SCAN": 0.28, "LAK": 0.27, "HSE06": 0.3}, {"member": "cell 6, In 49 (5 O)", "r²SCAN": -0.21, "LAK": -0.22, "HSE06": -0.22}, {"member": "cell 6, In 5 (5 O)", "r²SCAN": 0.33, "LAK": 0.35, "HSE06": 0.34}, {"member": "cell 7, In 42 (5 O)", "r²SCAN": -0.18, "LAK": -0.19, "HSE06": -0.17}, {"member": "cell 7, In 43 (6 O)", "r²SCAN": -0.11, "LAK": -0.1, "HSE06": -0.11}, {"member": "cell 8, In 31 (6 O)", "r²SCAN": -0.2, "LAK": -0.19, "HSE06": -0.22}, {"member": "cell 8, In 9 (5 O)", "r²SCAN": 0.22, "LAK": 0.21, "HSE06": 0.24}], "agreement": {"margin": 0.05, "all methods": {"on_each_member's_sign": {"agree": 15, "disagree": 0, "too_close_to_tell": 1}, "on_each_pair's_order": {"agree": 100, "disagree": 0, "too_close_to_tell": 20}}, "LAK against r²SCAN": {"on_each_member's_sign": {"agree": 16, "disagree": 0}, "on_each_pair's_order": {"agree": 100, "disagree": 0, "too_close_to_tell": 20}, "mean_difference": 0.000625, "mean_absolute_difference_as_percent_of_the_mean_size": 4.6, "mean_absolute_difference_in_changes_between_members_as_percent_of_their_mean_size": 4.5}, "HSE06 against r²SCAN": {"on_each_member's_sign": {"agree": 15, "disagree": 0, "too_close_to_tell": 1}, "on_each_pair's_order": {"agree": 101, "disagree": 0, "too_close_to_tell": 19}, "mean_difference": 0.0025, "mean_absolute_difference_as_percent_of_the_mean_size": 5.5, "mean_absolute_difference_in_changes_between_members_as_percent_of_their_mean_size": 6.2}}}, {"quantity": "the O 1s shift of an atom drawn at random, with the hole, in eV", "methods_and_checks": ["Plane-wave PAW DFT in VASP 6.6.1, with the potentials In_d, Ga_d_GW, Zn, O and H, at 450 eV, in a periodic amorphous cell of about 72 metal atoms, made self-consistent at the one k-point (¼, ¼, ¼). Each run begins with a rough one in PBEsol, which in a charged cell gives a BRMIX warning, as it starts from neutral atoms. Every run is a single point at a structure that r²SCAN relaxed in our DFT code, in a cell that a learned potential had quenched. r²SCAN and LAK are meta-GGAs, and HSE06 is a screened hybrid. A shift is a core electron's binding energy, as XPS sees it, less its element's mean in the perfect cell. An initial-state shift has no hole, and is that of the depth of r²SCAN's 1s level, for the metals too. A shift with the hole comes from the cost in total energy of taking an electron from one atom's O 1s, In 3d, Ga 2p or Zn 2p shell and out of the cell, while the valence electrons relax, without spin, and the atoms and the other core electrons are held. That cost less the 1s level's depth is set against its mean over eight O, or two atoms of that metal, drawn at random from the perfect cell, and the difference is added to the initial-state shift. So a cell's drawn atoms of one element have the same mean shift in every method, and the methods' agreement on the metals is partly by construction. The crystals were relaxed in r²SCAN in VASP, and then run likewise. In, Ga and Zn count as bonded to O within 2.65, 2.35 and 2.5 Å, and to H within 2.45, 2.2 and 2.25, and H to O within 1.3. An initial-state shift can have the wrong sign beside a defect: in our first 450 or so defects, r²SCAN's hole added 0.4 to 1.0 eV at a hydroxyl, and took 0.3 to 1.0 eV from a metal with trapped electrons, 0.2 ± 0.1 from a hydride's metal and 0.1 ± 0.2 from an O beside a vacancy. Beside a charged defect that was alone, with no free carriers, the shifts would be roughly 0.2 eV higher for each positive charge and lower for each negative one, which can be 100% of them, and that isn't added. The few drawn atoms leave the zero of the shifts with a hole unsure by about 0.04 eV, or 8% of a shift of 0.5 eV. In five defects' cells, a cutoff of 600 eV or four k-points moved r²SCAN's shifts by at most 0.01 eV, or 2% of their mean size. Between gases, such shifts were within about 5% of those of PySCF with all electrons, though each metal had only two or three gases. No larger cell was tried, and no second code has repeated a film. Against hydroxyls' measured O 1s shifts in eight crystalline hydroxides and oxyhydroxides, r²SCAN's were 14% (0.16 eV) off on average, mostly too small, which passes our bar of 25%. LAK's and HSE06's were 12% off. In amorphous InGaZnO₄, ZnGa₂O₄ and ZnAl₂O₄, seven separations of O 1s from a metal's line, less the same in that metal's own oxide, were 92% (0.23 eV) off in r²SCAN, which misses that bar, though the sources themselves scatter by 0.1 to 0.3 eV. The shifts of metal–metal bonds in GaSe and InSe had the right sign and were 33% too small, but are too few for a test. No shift at a vacancy or a hydride was checked."], "members": [{"member": "cell 1, O 116 (In4)", "r²SCAN": 0.27, "LAK": 0.27, "HSE06": 0.27}, {"member": "cell 1, O 122 (In4)", "r²SCAN": 0.19, "LAK": 0.18, "HSE06": 0.2}, {"member": "cell 1, O 125 (In2Ga)", "r²SCAN": 0.58, "LAK": 0.6, "HSE06": 0.58}, {"member": "cell 1, O 155 (In2Ga2)", "r²SCAN": 0.95, "LAK": 0.97, "HSE06": 0.96}, {"member": "cell 1, O 156 (In4)", "r²SCAN": -0.25, "LAK": -0.27, "HSE06": -0.27}, {"member": "cell 1, O 159 (InGa2)", "r²SCAN": 0.41, "LAK": 0.42, "HSE06": 0.38}, {"member": "cell 1, O 167 (In3Ga)", "r²SCAN": 0.29, "LAK": 0.27, "HSE06": 0.31}, {"member": "cell 1, O 99 (In4)", "r²SCAN": -0.18, "LAK": -0.2, "HSE06": -0.18}, {"member": "cell 2, O 100 (In3Ga)", "r²SCAN": 0.04, "LAK": 0.05, "HSE06": 0.04}, {"member": "cell 2, O 165 (InGa2)", "r²SCAN": 0.2, "LAK": 0.21, "HSE06": 0.2}, {"member": "cell 2, O 176 (In3)", "r²SCAN": 0.02, "LAK": 0.01, "HSE06": 0.03}, {"member": "cell 2, O 76 (InGa2)", "r²SCAN": 0.19, "LAK": 0.17, "HSE06": 0.2}, {"member": "cell 2, O 87 (In2Ga)", "r²SCAN": 0.35, "LAK": 0.36, "HSE06": 0.37}, {"member": "cell 2, O 88 (InGa2)", "r²SCAN": 0.27, "LAK": 0.3, "HSE06": 0.26}, {"member": "cell 2, O 97 (In3)", "r²SCAN": -0.73, "LAK": -0.74, "HSE06": -0.75}, {"member": "cell 2, O 99 (In3)", "r²SCAN": -0.18, "LAK": -0.19, "HSE06": -0.19}, {"member": "cell 3, O 111 (In2Ga)", "r²SCAN": 0.22, "LAK": 0.21, "HSE06": 0.23}, {"member": "cell 3, O 112 (In4)", "r²SCAN": 0.33, "LAK": 0.33, "HSE06": 0.34}, {"member": "cell 3, O 123 (In3Ga)", "r²SCAN": 0.33, "LAK": 0.3, "HSE06": 0.32}, {"member": "cell 3, O 130 (In3)", "r²SCAN": -0.04, "LAK": -0.04, "HSE06": -0.05}, {"member": "cell 3, O 141 (In2Ga)", "r²SCAN": 0.41, "LAK": 0.43, "HSE06": 0.42}, {"member": "cell 3, O 171 (In3Ga)", "r²SCAN": 0.5, "LAK": 0.5, "HSE06": 0.48}, {"member": "cell 3, O 176 (In2Ga)", "r²SCAN": 0.2, "LAK": 0.2, "HSE06": 0.19}, {"member": "cell 3, O 98 (In3Ga)", "r²SCAN": 0.49, "LAK": 0.49, "HSE06": 0.49}, {"member": "cell 4, O 115 (InGa2)", "r²SCAN": -0.3, "LAK": -0.31, "HSE06": -0.33}, {"member": "cell 4, O 130 (In2Ga)", "r²SCAN": -0.4, "LAK": -0.4, "HSE06": -0.41}, {"member": "cell 4, O 150 (In4)", "r²SCAN": 0.29, "LAK": 0.28, "HSE06": 0.32}, {"member": "cell 4, O 152 (InGa2)", "r²SCAN": -0.52, "LAK": -0.52, "HSE06": -0.55}, {"member": "cell 4, O 157 (In2Ga)", "r²SCAN": 0.33, "LAK": 0.35, "HSE06": 0.36}, {"member": "cell 4, O 163 (In3)", "r²SCAN": -0.45, "LAK": -0.46, "HSE06": -0.46}, {"member": "cell 4, O 80 (In2Ga)", "r²SCAN": 0.43, "LAK": 0.44, "HSE06": 0.46}, {"member": "cell 4, O 84 (In3)", "r²SCAN": -0.35, "LAK": -0.35, "HSE06": -0.35}, {"member": "cell 5, O 103 (In3Ga)", "r²SCAN": 0.75, "LAK": 0.76, "HSE06": 0.77}, {"member": "cell 5, O 111 (In4)", "r²SCAN": -0.56, "LAK": -0.58, "HSE06": -0.58}, {"member": "cell 5, O 127 (In3Ga)", "r²SCAN": 0.53, "LAK": 0.54, "HSE06": 0.53}, {"member": "cell 5, O 135 (In4)", "r²SCAN": 0.22, "LAK": 0.22, "HSE06": 0.23}, {"member": "cell 5, O 156 (In3)", "r²SCAN": -0.26, "LAK": -0.24, "HSE06": -0.27}, {"member": "cell 5, O 160 (In3Ga)", "r²SCAN": 0.23, "LAK": 0.22, "HSE06": 0.24}, {"member": "cell 5, O 95 (In3Ga)", "r²SCAN": 0.59, "LAK": 0.59, "HSE06": 0.6}, {"member": "cell 5, O 98 (In2Ga)", "r²SCAN": 0.02, "LAK": 0.01, "HSE06": 0.01}, {"member": "cell 6, O 109 (In3Ga)", "r²SCAN": 0.19, "LAK": 0.19, "HSE06": 0.2}, {"member": "cell 6, O 116 (In2Ga2)", "r²SCAN": 1.0, "LAK": 1.02, "HSE06": 1.01}, {"member": "cell 6, O 159 (In2Ga)", "r²SCAN": 0.17, "LAK": 0.18, "HSE06": 0.15}, {"member": "cell 6, O 164 (In2Ga2)", "r²SCAN": -0.43, "LAK": -0.44, "HSE06": -0.47}, {"member": "cell 6, O 168 (In4)", "r²SCAN": 0.54, "LAK": 0.56, "HSE06": 0.59}, {"member": "cell 6, O 175 (InGa2)", "r²SCAN": 0.05, "LAK": 0.04, "HSE06": 0.03}, {"member": "cell 6, O 176 (In3Ga)", "r²SCAN": 0.18, "LAK": 0.16, "HSE06": 0.18}, {"member": "cell 6, O 83 (In4)", "r²SCAN": -0.12, "LAK": -0.12, "HSE06": -0.12}, {"member": "cell 7, O 101 (In2Ga2)", "r²SCAN": 0.5, "LAK": 0.51, "HSE06": 0.52}, {"member": "cell 7, O 138 (In2Ga)", "r²SCAN": -0.29, "LAK": -0.29, "HSE06": -0.31}, {"member": "cell 7, O 160 (In2Ga2)", "r²SCAN": 0.17, "LAK": 0.17, "HSE06": 0.17}, {"member": "cell 7, O 164 (In3)", "r²SCAN": -0.08, "LAK": -0.08, "HSE06": -0.07}, {"member": "cell 7, O 80 (In3Ga)", "r²SCAN": 0.21, "LAK": 0.21, "HSE06": 0.23}, {"member": "cell 7, O 88 (In3Ga)", "r²SCAN": -0.02, "LAK": -0.01, "HSE06": -0.03}, {"member": "cell 7, O 89 (InGa2)", "r²SCAN": 0.02, "LAK": 0.0, "HSE06": 0.01}, {"member": "cell 7, O 92 (In3Ga)", "r²SCAN": 0.01, "LAK": 0.02, "HSE06": 0.0}, {"member": "cell 8, O 104 (In2Ga)", "r²SCAN": -0.14, "LAK": -0.12, "HSE06": -0.15}, {"member": "cell 8, O 111 (In3)", "r²SCAN": -0.35, "LAK": -0.35, "HSE06": -0.36}, {"member": "cell 8, O 126 (In3)", "r²SCAN": -0.26, "LAK": -0.22, "HSE06": -0.26}, {"member": "cell 8, O 139 (In3Ga)", "r²SCAN": 0.59, "LAK": 0.59, "HSE06": 0.62}, {"member": "cell 8, O 161 (In3)", "r²SCAN": -0.55, "LAK": -0.57, "HSE06": -0.56}, {"member": "cell 8, O 173 (In3Ga)", "r²SCAN": 0.27, "LAK": 0.26, "HSE06": 0.28}, {"member": "cell 8, O 78 (In2Ga2)", "r²SCAN": -0.19, "LAK": -0.21, "HSE06": -0.2}, {"member": "cell 8, O 90 (In4)", "r²SCAN": 0.07, "LAK": 0.07, "HSE06": 0.08}], "agreement": {"margin": 0.05, "all methods": {"on_each_member's_sign": {"agree": 56, "disagree": 0, "too_close_to_tell": 8}, "on_each_pair's_order": {"agree": 1807, "disagree": 0, "too_close_to_tell": 209}}, "LAK against r²SCAN": {"on_each_member's_sign": {"agree": 56, "disagree": 0, "too_close_to_tell": 8}, "on_each_pair's_order": {"agree": 1818, "disagree": 0, "too_close_to_tell": 198}, "mean_difference": 0.0, "mean_absolute_difference_as_percent_of_the_mean_size": 3.4, "mean_absolute_difference_in_changes_between_members_as_percent_of_their_mean_size": 3.7}, "HSE06 against r²SCAN": {"on_each_member's_sign": {"agree": 56, "disagree": 0, "too_close_to_tell": 8}, "on_each_pair's_order": {"agree": 1829, "disagree": 0, "too_close_to_tell": 187}, "mean_difference": -0.000156, "mean_absolute_difference_as_percent_of_the_mean_size": 4.2, "mean_absolute_difference_in_changes_between_members_as_percent_of_their_mean_size": 4.5}}}]}